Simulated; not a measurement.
{"formula": "Sr2RhGa", "space_group": "R3m", "property": "Bader charges", "method": {"name": "r²SCAN+rVV10, with Bader's analysis of the density", "program": "our DFT code", "known_error": "In our tests on over 100 crystals, our DFT code's and VASP's mean charges of an element differed by 0.01 e in the median, and by about 0.3 e at most, in perchlorates, where our DFT code's match a calculation with all the electrons."}, "notes": ["Sites are numbered by element in the order of the structure's list, and are given only where an element's atoms differ by 0.05 e or more.", "A Bader charge is not an oxidation state: in a salt it's usually smaller, and in an alloy it also counts how the atoms share the space.", "Our own script averages the atoms' charges, and gives any maximum of the density on a bond between two like atoms of a non-metal or metalloid to those atoms.", "Electrons between the atoms, as in an electride, count as an atom's unless the density has a maximum there."], "structure": {"cell": {"a": 4.282, "c": 24.484}, "sites": [["Sr", "3a", 0, 0, 0], ["Sr", "3a", 0, 0, 0.1721], ["Rh", "3a", 0, 0, 0.4191], ["Ga", "3a", 0, 0, 0.7528]], "relaxed_in": "r²SCAN+rVV10", "starting_structure": "a calculated one from the Alexandria database"}, "values": {"mean_charges_e": {"Sr": 0.92, "Rh": -1.56, "Ga": -0.29}, "charges_of_unlike_sites_e": {"Sr1": 0.88, "Sr2": 0.97}, "mean_basin_volumes_Å3": {"Sr": 36.3, "Rh": 33.5, "Ga": 23.5}}, "ground_state": {"method": "r²SCAN+rVV10", "program": "our DFT code", "energy_above_hull_meV_per_atom": 17, "magnetic_order": "none"}, "run_times": {"this_property": ["Our DFT code, r²SCAN+rVV10 single point with Bader charges (4 atoms, 2,048 k-points): 31 s on 4 vCPUs (AMD EPYC)."]}}